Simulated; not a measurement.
{"formula": "InAl4Sb5", "space_group": "Imm2", "property": "Raman spectrum", "method": {"name": "harmonic modes at Γ, from force constants by displacements in r²SCAN+rVV10, and Born charges and Raman tensors by perturbation theory in r²SCAN, with Placzek's formula for a powder's areas at 532 nm and 300 K, off resonance", "program": "The DFT code, with our own scripts for the modes, their symmetries and their areas", "known_error": "In our tests on 40 insulators, half of 110 measured Raman lines were met within 1.4%, and nine in ten within 7%; the line of largest area was the one that is measured strongest in 8 of 10 crystals (whose spectra we took from memory), and no efficiency was set against a measured one."}, "notes": ["Strongest means of largest area. Widths aren't calculated, and a narrow line may stand taller.", "Stability away from Γ wasn't calculated.", "The values leave out spin–orbit coupling.", "The remaining notes are on the crystal's structure and ground state.", "The gap in r²SCAN+rVV10 is typically 20 to 30% too narrow, by our tests.", "With spin–orbit coupling a gap in r²SCAN+rVV10 is usually too narrow, so it needn't be nearer the real one than the gap without."], "caution": "Some of these results are doubtful; see the notes after them.", "structure": {"cell": {"a": 4.401, "b": 22.021, "c": 6.23}, "sites": [["In", "2a", 0, 0, 0], ["Al", "4d", 0, 0.2021, 0.0005], ["Al", "4d", 0, 0.3975, 0.9989], ["Sb", "2b", 0, 0.5, 0.2244], ["Sb", "4d", 0, 0.1053, 0.2564], ["Sb", "4d", 0, 0.3, 0.2548]], "relaxed_in": "r²SCAN+rVV10", "starting_structure": "a calculated one, made by putting other elements into a structure from the Materials Project or the Crystallography Open Database and relaxing it with the learned potential PET-OMat"}, "values": {"lines_allowed_by_symmetry": 27, "strongest_line_cm-1": 113, "strongest_line_percent_of_area": 14, "strongest_line_efficiency_1e-9_per_cm_per_sr": 650, "total_efficiency_1e-9_per_cm_per_sr": 4700, "lines": [{"frequency_cm-1": 44, "symmetry": "B1", "area_percent_of_strongest": null, "kinetic_energy_and_motion": "Sb 57%, In 38%"}, {"frequency_cm-1": 54, "symmetry": "A2", "area_percent_of_strongest": "<1", "kinetic_energy_and_motion": "Sb 83%, Al 17%"}, {"frequency_cm-1": 63, "symmetry": "B1", "area_percent_of_strongest": 17, "kinetic_energy_and_motion": "Sb 81%, Al 17%"}, {"frequency_cm-1": 69, "symmetry": "A1", "area_percent_of_strongest": 6, "kinetic_energy_and_motion": "Sb 64%, In 26%"}, {"frequency_cm-1": 70, "symmetry": "B2", "area_percent_of_strongest": 16, "kinetic_energy_and_motion": "Sb 64%, In 27%"}, {"frequency_cm-1": 70, "symmetry": "A2", "area_percent_of_strongest": 2, "kinetic_energy_and_motion": "Sb 83%, Al 17%"}, {"frequency_cm-1": 84, "symmetry": "B2", "area_percent_of_strongest": 7, "kinetic_energy_and_motion": "Sb 77%, Al 16%"}, {"frequency_cm-1": 91, "symmetry": "A1", "area_percent_of_strongest": 21, "kinetic_energy_and_motion": "Sb 83%, Al 16%"}, {"frequency_cm-1": 111, "symmetry": "B2", "area_percent_of_strongest": 10, "kinetic_energy_and_motion": "Sb 86%"}, {"frequency_cm-1": 113, "symmetry": "A1", "area_percent_of_strongest": 100, "kinetic_energy_and_motion": "Sb 90%"}, {"frequency_cm-1": 143, "symmetry": "A1", "area_percent_of_strongest": 62, "kinetic_energy_and_motion": "Sb 99%"}, {"frequency_cm-1": 147, "symmetry": "B2", "area_percent_of_strongest": "<1", "kinetic_energy_and_motion": "Sb 98%"}, {"frequency_cm-1": 176, "symmetry": "B2", "area_percent_of_strongest": 44, "kinetic_energy_and_motion": "Sb 53%, In 46%; stretches In–Sb"}, {"frequency_cm-1": 179, "symmetry": "B1", "area_percent_of_strongest": 44, "kinetic_energy_and_motion": "Sb 53%, In 47%; stretches In–Sb"}, {"frequency_cm-1": 179, "symmetry": "A1", "area_percent_of_strongest": 48, "kinetic_energy_and_motion": "In 56%, Sb 42%; stretches In–Sb"}, {"frequency_cm-1": 288, "symmetry": "A2", "area_percent_of_strongest": 2, "kinetic_energy_and_motion": "Al 83%, Sb 17%; stretches Al–Sb"}, {"frequency_cm-1": 289, "symmetry": "A1", "area_percent_of_strongest": 7, "kinetic_energy_and_motion": "Al 85%, Sb 15%; stretches Al–Sb"}, {"frequency_cm-1": 295, "symmetry": "B1", "area_percent_of_strongest": "<1", "kinetic_energy_and_motion": "Al 83%, Sb 17%; stretches Al–Sb"}, {"frequency_cm-1": 298, "symmetry": "B2", "area_percent_of_strongest": "<1", "kinetic_energy_and_motion": "Al 85%; stretches Al–Sb"}, {"frequency_cm-1": 304, "symmetry": "A1", "area_percent_of_strongest": 27, "kinetic_energy_and_motion": "Al 88%; stretches Al–Sb"}, {"frequency_cm-1": 304, "symmetry": "A2", "area_percent_of_strongest": 3, "kinetic_energy_and_motion": "Al 83%, Sb 17%; stretches Al–Sb"}, {"frequency_cm-1": 311, "symmetry": "B1", "area_percent_of_strongest": 99, "kinetic_energy_and_motion": "Al 82%, Sb 18%; stretches Al–Sb"}, {"frequency_cm-1": 312, "symmetry": "B2", "area_percent_of_strongest": 94, "kinetic_energy_and_motion": "Al 85%, Sb 15%; stretches Al–Sb"}, {"frequency_cm-1": 314, "symmetry": "B2", "area_percent_of_strongest": 31, "kinetic_energy_and_motion": "Al 83%, Sb 16%; stretches Al–Sb"}, {"frequency_cm-1": 315, "symmetry": "A1", "area_percent_of_strongest": 54, "kinetic_energy_and_motion": "Al 91%; stretches Al–Sb"}, {"frequency_cm-1": 317, "symmetry": "A1", "area_percent_of_strongest": 27, "kinetic_energy_and_motion": "Al 88%; stretches Al–Sb"}, {"frequency_cm-1": 325, "symmetry": "B2", "area_percent_of_strongest": "<1", "kinetic_energy_and_motion": "Al 98%; stretches Al–Sb"}], "optical_modes_by_where_symmetry_allows_them": {"Raman": "4A2", "Raman and infrared": "9A1 + 5B1 + 9B2"}, "mean_electronic_permittivity": 10.83}, "ground_state": {"method": "r²SCAN+rVV10", "program": "dft", "energy_above_hull_meV_per_atom": 3, "magnetic_order": "none"}, "notes_on_the_results": {"notes": ["Its lines under 50 cm⁻¹ aren't counted among the strongest, in the shares or in the efficiencies. They lie close to the laser's own line, and their areas go nearly as the inverse square of an unsure frequency. As calculated, and in percent of the strongest line above 50 cm⁻¹, the area is 45 at 44 cm⁻¹.", "The line at 311 cm⁻¹ is 99% as strong as the strongest, so a small error could make them change places.", "With a least direct gap of only 1.36 eV in r²SCAN+rVV10, the Raman strengths are rough, and in our test a gap of 1.2 eV gave ZnO the wrong strongest line. They grow fast as a gap narrows, so any error in the gap shows in them, and a laser of 2.33 eV that is near the real gap, or above it, gives other strengths, by resonance.", "Polar modes are given at their transverse frequencies, with only the Raman area that is scattered within about 15 cm⁻¹ of those. Their longitudinal and oblique waves scatter at other frequencies, up to 330 cm⁻¹, and are left out of the lines, the total and the shares."]}, "run_times": {"this_property": ["r²SCAN+rVV10 finite-difference Γ-point phonons with their ground state (10 atoms, 80 k-points): 83 s on 16 vCPUs (AMD EPYC).", "r²SCAN DFPT permittivity and Born charges with their ground state (10 atoms, 80 k-points, 280-point k-mesh for the density and further k-points of its own for the field's response): 1.8 min on 16 vCPUs (AMD EPYC).", "r²SCAN DFPT Raman tensors and χ⁽²⁾ with their ground state (10 atoms, 25 k-points, 675-point k-mesh for the density and further k-points of its own for the field's response): 14 min on 16 vCPUs (AMD EPYC).", "Together these used 4.6 vCPU-hours."]}}